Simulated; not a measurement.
{"formula": "AgTeS2", "space_group": "Pmn2_1", "property": "band gap", "method": {"name": "HSE06, without phonons or spin–orbit coupling, but for the values that name the coupling", "program": "dft", "known_error": "In our tests HSE06 closed several narrow gaps, of up to 0.3 eV, and an optical one of 0.75 eV. A zero can also be false where the real crystal has a lower symmetry."}, "notes": ["The calculation keeps the crystal's symmetry, so it could miss a gap that needs orbitals or charges to order, or atoms to pair."], "values": {"band_gap_eV": 0.0, "band_gap_with_spin_orbit_eV": 0.0}, "structure": {"cell": {"a": 3.591, "b": 7.467, "c": 7.155}, "sites": [["Ag", "2a", 0, 0.1851, 0], ["Te", "2a", 0, 0.7181, 0.0202], ["S", "2a", 0, 0.4564, 0.1948], ["S", "2a", 0, 0.9309, 0.2674]], "relaxed_in": "r²SCAN+rVV10", "starting_structure": "a calculated one from the Alexandria database"}, "ground_state": {"method": "r²SCAN+rVV10", "program": "dft", "energy_above_hull_meV_per_atom": 54, "band_gap_eV": 0.0, "band_gap_with_spin_orbit_eV": 0.0, "magnetic_order": "none"}, "notes_on_the_results": {"notes": ["When HSE06 is made self-consistent with spin–orbit coupling, there is still no gap."]}, "run_times": {"this_property": ["HSE06 single point with band energies (8 atoms, 72 k-points, bands at 11 k-points): 33 s on 16 vCPUs (AMD EPYC).", "HSE06 single point (8 atoms, 72 k-points): 20 s on 16 vCPUs (AMD EPYC).", "r²SCAN+SOC single point with band energies (8 atoms, 160 k-points, with a search for the band edges over many further k-points): 16 s on 16 vCPUs (AMD EPYC).", "HSE06+SOC single point with band energies (8 atoms, 72 k-points, bands at 2 k-points): 4.0 min on 16 vCPUs (AMD EPYC).", "r²SCAN single point, 2 runs (8 atoms): 9 s (60 k-points) and 28 s (450 k-points) on 4 vCPUs (AMD EPYC).", "r²SCAN single point with band energies (8 atoms, 224 k-points, bands at 226 k-points): 12 s on 16 vCPUs (AMD EPYC).", "Together these used 88 vCPU-minutes."]}}